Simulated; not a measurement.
{"formula": "NaNiO2", "space_group": "C2/m", "property": "electric field gradients and quadrupole couplings", "method": {"name": "r²SCAN+U (U = 2.4 eV on Ni)", "program": "our DFT code", "known_error": "In our tests on 74 crystals, none a known magnet or with a U, 83 quadrupole couplings lay typically 10% from the measured ones, but small ones can be far off, and in four salts with nearly degenerate d orbitals Fe's Mössbauer splittings were mostly 1.6 to 3 times too large."}, "notes": ["The gradients are for atoms at rest. Vzz is the tensor's principal value of largest size. A coupling is the size of eQVzz/h, for the isotope's tabulated quadrupole moment Q (Stone, IAEA, INDC(NDS)-0833, 2021).", "The gradient at Ni is less sure than the known error says. In our repeats of gradients over 0.3 × 10²¹ V/m² that passed our other checks, our DFT code's and VASP's sizes differed by over a quarter at 17 of 48 sites of Ni and 12 of 44 of Ir, against 4% of all others.", "The gradients are those of the magnetic state, whose order, uneven filling of the orbitals or slight distortion can give a site a gradient or an asymmetry that the structure's symmetry forbids. Where it makes a site's atoms differ, the largest is given. An NQR line leaves out the hyperfine field of that order, which would split it.", "The remaining notes are on the crystal's structure and ground state.", "In our tests on oxides, the gap in r²SCAN with a U missed measured ones by 0.5 eV on average, and was about as often too wide as too narrow.", "r²SCAN+U can choose the wrong magnetic order, or give one to a crystal that really has none."], "caution": "The crystal's structure or ground state is in some doubt; see the notes after the results.", "values": {"sites": {"Na": {"Vzz_1e21_V_per_m2": -1.36, "asymmetry": 0.63, "Vzz_axis": "at 47° to its shortest bond (to O)", "isotope": "23Na", "quadrupole_coupling_size_MHz": 3.43, "highest_NQR_line_MHz": 1.82}, "Ni": {"Vzz_1e21_V_per_m2": -3.47, "asymmetry": 0.41, "isotope": "61Ni", "quadrupole_coupling_size_MHz": 13.6, "highest_NQR_line_MHz": 6.99}, "O": {"Vzz_1e21_V_per_m2": -6.47, "asymmetry": 0.25, "isotope": "17O", "quadrupole_coupling_size_MHz": 4.01, "highest_NQR_line_MHz": 1.19}}}, "structure": {"cell": {"a": 5.338, "b": 2.831, "c": 5.572, "beta": 110.92}, "sites": [["Na", "2a", 0, 0, 0], ["Ni", "2d", 0, 0.5, 0.5], ["O", "4i", 0.2136, 0, 0.6975]], "relaxed_in": "r²SCAN+U (U = 2.4 eV on Ni)", "starting_structure": "a measured one from the Crystallography Open Database"}, "ground_state": {"method": "r²SCAN+U", "program": "our DFT code", "energy_above_hull_meV_per_atom": 0, "magnetic_order": "antiferromagnetic"}, "notes_on_the_results": {"notes": ["The remaining notes are on the crystal's structure and ground state.", "The electrons with a U may settle in several states, and this is the lowest that a search found in this cell."]}, "run_times": {"this_property": ["Our DFT code, r²SCAN+U single point with electric field gradients (8 atoms, 490 k-points, spin-polarised): 12 s on 16 vCPUs (AMD EPYC)."]}}